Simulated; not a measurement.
{"formula": "VSn2", "space_group": "I4/mcm", "property": "Mössbauer parameters", "of": {"nucleus": "119Sn"}, "method": {"name": "r²SCAN", "program": "dft", "known_error": "In our tests its isomer shifts missed 27 measured ones by 0.12 mm/s on average, and its splittings were typically a quarter off, and too large for tin(II)."}, "notes": ["The parameters are for atoms at rest. Velocities are for the γ ray of 23.87 keV. The splitting has the sign of eQVzz, for the excited level's tabulated quadrupole moment Q of −132 mb (Stone, IAEA, INDC(NDS)-0833, 2021).", "The hyperfine field rests on the calculated magnetic order, leaves out its orbital and dipolar parts, and isn't given as a value. At Sb in Pd₂MnSb it was 15% too large (Phys. Rev. C 13, OSTI 7362589).", "The isomer shift is against CaSnO₃ or SnO₂, from the density at the nucleus by a straight line that is fitted to the measured shifts of 27 sites. How well it ranks similar crystals hasn't been tested.", "Spin–orbit coupling is left out, which can move the gradients at and beside Sn. In our tests it moved some heavy elements' by next to nothing, and Bi's in Bi₂Se₃ by over half.", "The gradients are those of the magnetic state, whose order, uneven filling of the orbitals or slight distortion can give a site a gradient or an asymmetry that the structure's symmetry forbids.", "The remaining notes are on the crystal's structure and ground state.", "r²SCAN puts grey tin, the reference for Sn, about 0.1 eV per atom too far below white tin, the metal (against the real difference in Mehl et al., arXiv:2010.07168). So a metal's formation energy can be about 0.1 eV too high for each Sn atom, as our fit to measured intermetallics also finds, with a wide scatter. That changes its energy above the hull only where elemental Sn is a competing phase.", "r²SCAN can give a metal moments that are too large, or that the real one lacks, and can choose the wrong order.", "r²SCAN's large moments on V made several metals' volumes over 5% too large in our tests."], "values": {"sites": {"Sn": {"isomer_shift_mm_per_s": 2.17, "quadrupole_splitting_mm_per_s": 1.57, "Vzz_1e21_V_per_m2": -18.9, "asymmetry": 0.2, "Vzz_axis": "at right angles to c", "contact_hyperfine_field_T": null}}}, "structure": {"cell": {"a": 6.774, "c": 5.473}, "sites": [["V", "4a", 0, 0, 0.25], ["Sn", "8h", 0.1624, 0.6624, 0]], "relaxed_in": "r²SCAN", "starting_structure": "a calculated one from the Alexandria database"}, "ground_state": {"method": "r²SCAN", "program": "dft", "energy_above_hull_meV_per_atom": 4, "magnetic_order": "antiferromagnetic"}, "notes_on_the_results": {"notes": ["At Sn the calculation gives a contact hyperfine field of zero.", "By Löwdin's projections, Sn's valence shell holds 1.53 s and 2.67 p electrons, of which the p orbital along the axis of Vzz holds 1.05 electrons, and the two across it 0.81 each on average. These counts move charge from anions to cations, so they compare only between sites with like neighbours, and to about 0.03 electron. In our tests such counts followed large changes of a gradient, but not always those of about 10%. In a few test crystals an s electron was worth about +3.6 mm/s of shift, and a p electron −0.4."]}, "run_times": {"this_property": ["r²SCAN single point with electric field gradients, 2 runs (12 atoms, spin-polarised): 14 s (360 k-points) and 22 s (768 k-points) on 16 vCPUs (AMD EPYC).", "r²SCAN single point (12 atoms, 360 k-points, spin-polarised): 19 s on 16 vCPUs (AMD EPYC).", "Together these used 15 vCPU-minutes."]}}